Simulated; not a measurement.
{"formula": "Tl2S3", "space_group": "Cmc2_1", "property": "effective masses", "method": {"name": "r²SCAN+rVV10 without spin–orbit coupling or phonons, as the bare bands' conductivity masses, averaged over each edge's carriers at 300 K", "program": "The DFT code and BoltzTraP2 26.3.1", "known_error": "In our tests against HSE06 with spin–orbit coupling, r²SCAN's mean masses were 8% off for the electrons of 12 semiconductors and 13% off for the holes of nine, which were mostly too light."}, "notes": ["A carrier's mass is the harmonic mean over directions.", "The distance to the next band is the least at one k-point, among the states within 0.1 eV of the edge.", "Spin–orbit coupling on its heavy atoms can change the masses markedly.", "Coordinates of k are in the reciprocal axes of the conventional cell.", "The remaining notes are on the crystal's structure and ground state.", "Without spin–orbit coupling, a narrow gap in r²SCAN+rVV10 of a compound of Sb, Te, Hg or Tl can be too wide as well as too narrow."], "structure": {"cell": {"a": 6.942, "b": 10.314, "c": 7.269}, "sites": [["Tl", "4a", 0, 0.0722, 0], ["Tl", "4a", 0, 0.4074, 0.1892], ["S", "4a", 0, 0.2806, 0.6382], ["S", "8b", 0.2357, 0.3176, 0.8079]], "relaxed_in": "r²SCAN+rVV10", "starting_structure": "a calculated one, made by putting other elements into a structure from the Materials Project or the Crystallography Open Database and relaxing it with the learned potential PET-OMat"}, "values": {"electron_mass_mₑ": 0.31, "electron_masses_by_direction_mₑ": {"along b": 0.3, "along a": 0.32, "along c": 0.33}, "electron_density_of_states_mass_mₑ": 0.31, "effective_density_of_conduction_states_at_300_K_per_cm3": 4.3e+18, "conduction_bottom_at": "zone-boundary point k = (0, 1, 0)", "distance_to_the_next_conduction_band_eV": 0.56, "hole_mass_mₑ": 1.6, "hole_masses_by_direction_mₑ": {"along a": 1.2, "along b": 1.5, "along c": 2.5}, "hole_density_of_states_mass_mₑ": 3.0, "effective_density_of_valence_states_at_300_K_per_cm3": 1.3e+20, "valence_top_at": "near k = (0, 1, 0.27)", "distance_to_the_next_valence_band_eV": 0.0}, "ground_state": {"method": "r²SCAN+rVV10", "program": "dft", "energy_above_hull_meV_per_atom": 14, "magnetic_order": "none"}, "run_times": {"this_property": ["r²SCAN+rVV10 single point with band energies, 6 runs (10 atoms, 96 k-points): from 7 s (bands at 42 k-points) to 25 s (bands at 320 k-points) on 16 vCPUs, summing to 91 s.", "BoltzTraP2, band interpolation and Boltzmann transport (10 atoms, 4 bands, 599 irreducible k-points): 15 s on 4 vCPUs (AMD EPYC).", "Together these used 25 vCPU-minutes."]}}